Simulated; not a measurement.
{"formula": "Zr3In", "space_group": "Pm-3m", "property": "phonon spectrum", "method": {"name": "harmonic phonons by finite displacements in r²SCAN", "program": "The DFT code for the forces and phonopy 4.13 for the interpolation, with our own scripts for the force constants and sums", "known_error": "In our tests on crystals that r²SCAN makes metals without moments, the entropy at 298 K was typically 2% from the measured one and at worst 13% too low (13 crystals), the highest optical frequency at Γ, without any longitudinal shift, typically 4% and at worst 14% (14), and the zone's boundary wasn't tested."}, "notes": ["The force constants are from frozen waves at 6 distinct wavevectors, on a superlattice that is at least 15 Å across.", "The electrons are smeared by 0.15 eV, which weakens any anomaly that comes from the Fermi surface.", "The sums over the modes are given whether or not the crystal survives to each temperature, and leave out anharmonicity, thermal expansion and the electrons' part.", "The k-points can move a metal's low modes far: in our tests a denser mesh raised one by half in one metal, and made a large imaginary one real in another.", "An instability that the Fermi surface causes between the calculated wavevectors could be missed, as could a weak one to a uniform strain.", "The Debye temperature is that of a Debye spectrum with the same mean frequency, and can lie far from the usual one, which rests on the sound waves.", "The dispersion's lines are in the reciprocal axes of the conventional cell, and run from Γ up to the wave that doubles the primitive cell. A point with * is interpolated, which is least sure for the lowest branches, and can make a real mode imaginary."], "caution": "The crystal's structure or ground state is in some doubt; see the notes after the results.", "structure": {"cell": {"a": 4.465}, "sites": [["Zr", "3c", 0, 0.5, 0.5], ["In", "1a", 0, 0, 0]], "relaxed_in": "r²SCAN", "starting_structure": "a measured one from the Crystallography Open Database"}, "values": {"has_imaginary_modes": false, "highest_frequency_cm-1": 194, "optical_frequencies_at_gamma_cm-1": [139, 139, 139, 173, 173, 173, 181, 181, 181], "frequencies_at_zone_boundary_cm-1": {"R": [30, 30, 80, 80, 80, 134, 134, 134, 167, 167, 167, 178], "M": [93, 101, 101, 106, 131, 140, 140, 145, 170, 170, 173, 186], "X": [102, 102, 115, 115, 131, 136, 146, 151, 164, 164, 194, 194]}, "dispersion_cm-1": {"(ζ, 0, 0)": {"ζ = 0": [0, 0, 0, 139, 139, 139, 173, 173, 173, 181, 181, 181], "ζ = 1/8*": [29, 29, 40, 140, 140, 140, 167, 171, 171, 180, 182, 182], "ζ = 1/4*": [57, 57, 79, 139, 139, 140, 152, 166, 166, 177, 187, 187], "ζ = 3/8*": [83, 83, 115, 129, 129, 137, 141, 164, 164, 167, 192, 192], "ζ = 1/2": [102, 102, 115, 115, 131, 136, 146, 151, 164, 164, 194, 194]}, "(ζ, ζ, 0)": {"ζ = 0": [0, 0, 0, 139, 139, 139, 173, 173, 173, 181, 181, 181], "ζ = 1/8*": [28, 41, 62, 138, 141, 141, 163, 165, 169, 181, 183, 183], "ζ = 1/4": [56, 79, 116, 131, 132, 139, 141, 158, 162, 182, 183, 184], "ζ = 3/8*": [79, 109, 110, 112, 120, 139, 146, 157, 166, 170, 176, 184], "ζ = 1/2": [93, 101, 101, 106, 131, 140, 140, 145, 170, 170, 173, 186]}, "(ζ, ζ, ζ)": {"ζ = 0": [0, 0, 0, 139, 139, 139, 173, 173, 173, 181, 181, 181], "ζ = 1/8*": [40, 40, 78, 139, 139, 143, 161, 161, 162, 182, 185, 185], "ζ = 1/4*": [75, 75, 126, 126, 134, 136, 139, 139, 142, 182, 182, 189], "ζ = 3/8*": [73, 73, 92, 92, 105, 131, 131, 133, 161, 171, 171, 185], "ζ = 1/2": [30, 30, 80, 80, 80, 134, 134, 134, 167, 167, 167, 178]}}, "density_of_states": {"bin_width_cm-1": 10, "percent_of_modes": [0, 0, 0, 0, 1, 1, 2, 3, 5, 5, 5, 8, 10, 13, 7, 7, 10, 9, 12, 1]}, "mean_frequency_cm-1": 137, "mean_frequency_by_element_cm-1": {"Zr": 140, "In": 127}, "debye_temperature_of_the_mean_frequency_K": 262, "widest_gap_cm-1": 0, "zero_point_energy_meV_per_atom": 25.4, "vibrational_free_energy_meV_per_atom": {"50 K": 25, "100 K": 21, "200 K": -1, "298 K": -34, "600 K": -179, "1000 K": -431}, "vibrational_entropy_J_per_K_mol_atoms": {"50 K": 3.6, "100 K": 13.0, "200 K": 27.5, "298 K": 36.9, "600 K": 54.0, "1000 K": 66.7}, "isochoric_heat_capacity_J_per_K_mol_atoms": {"50 K": 8.6, "100 K": 18.1, "200 K": 22.9, "298 K": 24.0, "600 K": 24.7, "1000 K": 24.9}, "isochoric_specific_heat_at_298_K_J_per_g_K": 0.247, "mean_on_site_force_constant_N_per_m": {"Zr": 112, "In": 118}, "rms_displacement_along_one_axis_at_298_K_Å": {"Zr": 0.078, "In": 0.075}, "rms_displacement_along_one_axis_at_0_K_Å": {"Zr": 0.038, "In": 0.036}}, "ground_state": {"method": "r²SCAN", "program": "dft", "energy_above_hull_meV_per_atom": 0, "magnetic_order": "none"}, "notes_on_the_results": {"notes": ["The zone's boundary is listed only where a wave doubles the cell. The softest mode there has 100% of its kinetic energy on Zr. Zr moves furthest.", "The spectrum has no gap wider than 6 cm⁻¹.", "The remaining notes are on the crystal's structure and ground state.", "Only estimates put some other structures of this formula higher, so one may still be lower. They rest partly on a stored DFT result in the DFT code's r²SCAN+rVV10, shifted by a fit to the scale of the DFT code's r²SCAN, and partly on a structure that a learned potential relaxed, and DFT didn't."]}, "run_times": {"this_property": ["r²SCAN single point (4 atoms, 2,048 k-points): 8 s on 4 vCPUs (Intel Xeon).", "r²SCAN single point, 10 runs: from 19 s (4 atoms, 2,048 k-points) to 85 s (16 atoms, 512 k-points) on 16 vCPUs (AMD EPYC), summing to 7.7 min.", "phonopy, phonon spectrum and thermal properties from given force constants (4 atoms): 2 s on 4 vCPUs (AMD EPYC).", "phonopy, phonon density of states from given force constants (4 atoms): 2 s on 4 vCPUs (AMD EPYC).", "phonopy, phonon dispersion from given force constants (4 atoms): 1 s on 4 vCPUs (AMD EPYC).", "Together these used 2.1 vCPU-hours."]}}